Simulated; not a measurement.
{"formula": "Tl5I2Cl3", "space_group": "C2/m", "property": "effective masses", "method": {"name": "r²SCAN+rVV10 without spin–orbit coupling or phonons, as the bare bands' conductivity masses, averaged over each edge's carriers at 300 K", "program": "The DFT code and BoltzTraP2 26.3.1", "known_error": "Without spin–orbit coupling, masses in compounds of Tl, Pb, Bi, Po or At can be far off, and in our tests on two lead chalcogenides were about four times the measured ones or more."}, "notes": ["A carrier's mass is the harmonic mean over directions.", "The distance to the next band is the least at one k-point, among the states within 0.1 eV of the edge.", "Spin–orbit coupling on its heavy atoms can change the masses markedly.", "Coordinates of k are in the reciprocal axes of the conventional cell.", "The remaining notes are on the crystal's structure and ground state.", "Without spin–orbit coupling, the gap in r²SCAN+rVV10 of a halide of Tl or Pb is typically about 10% too narrow.", "With spin–orbit coupling a gap in r²SCAN+rVV10 is usually too narrow, so it needn't be nearer the real one than the gap without."], "structure": {"cell": {"a": 16.591, "b": 4.673, "c": 11.465, "beta": 125.59}, "sites": [["Tl", "2a", 0, 0, 0], ["Tl", "4i", 0.0894, 0, 0.4219], ["Tl", "4i", 0.2929, 0, 0.1961], ["I", "4i", 0.3446, 0, 0.7353], ["Cl", "2d", 0, 0.5, 0.5], ["Cl", "4i", 0.1183, 0, 0.8651]], "relaxed_in": "r²SCAN+rVV10", "starting_structure": "a calculated one from the Alexandria database"}, "values": {"electron_mass_mₑ": 0.34, "electron_masses_by_direction_mₑ": {"along b": 0.29, "at 5° from the normal to the ab plane": 0.33, "at 5° from a": 0.42}, "electron_density_of_states_mass_mₑ": 0.48, "effective_density_of_conduction_states_at_300_K_per_cm3": 8.3e+18, "conduction_bottom_at": "zone-boundary point k = (0, 0, 0.5)", "distance_to_the_next_conduction_band_eV": 1.02, "hole_mass_mₑ": 0.69, "hole_masses_by_direction_mₑ": {"at 14° from [101]": 0.46, "at 11° from [10−1]": 0.73, "along b": 1.2}, "hole_density_of_states_mass_mₑ": 0.99, "effective_density_of_valence_states_at_300_K_per_cm3": 2.5e+19, "valence_top_at": "zone-boundary point k = (0, 0, 0.5)", "distance_to_the_next_valence_band_eV": 0.39}, "ground_state": {"method": "r²SCAN+rVV10", "program": "dft", "energy_above_hull_meV_per_atom": 41, "magnetic_order": "none"}, "run_times": {"this_property": ["r²SCAN+rVV10 single point with band energies, 6 runs (10 atoms, 30 k-points): from 11 s (bands at 50 k-points) to 25 s (bands at 279 k-points) on 16 vCPUs, summing to 1.7 min.", "BoltzTraP2, band interpolation and Boltzmann transport (10 atoms, 3 bands, 680 irreducible k-points): 25 s on 4 vCPUs (Intel Xeon).", "Together these used 29 vCPU-minutes."]}}